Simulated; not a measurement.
{"formula": "Pd2Ag3Au", "space_group": "P-3m1", "property": "orbital make-up of the electronic states", "method": {"name": "r²SCAN, with Löwdin's projections of the states", "program": "our DFT code", "known_error": "In our tests on 61 crystals, our DFT code and VASP agreed within 0.05 eV on a centre and 1 point on a share nine times in ten, but another choice of orbitals often changes a share by 10 to 60% of itself, and typically moves a centre by 0.1 eV, or by 0.3 for an early metal's d and 0.7 for a metal's p."}, "notes": ["Our DFT code projects the states on free atoms' orbitals, made orthogonal by Löwdin's method, and our own script averages over energy, so counts and shares are approximate.", "A shell's centre is the mean energy of the middle 80% of its filled states, over all its element's atoms, and its marks are the means around their 10% and 90% points. Its count includes its share of the bonds, so a formally empty shell has one too.", "Energies are from the Fermi level, and states are counted down to −12 eV. A shell may have gaps between its marks, so its centre is a mean and needn't be a level. Weight in a distant band can pull a mark far out, and the centre too.", "Densities of states are of both spins, and are converged to about 5%, except beside narrow peaks and in dips. Those at the Fermi level are averaged over about 0.1 eV, so beside a steep edge they take in its tail.", "The rest of the states lies in shells that aren't named, such as most elements' outer s, or in no orbital, as between the atoms. Most metals' empty p shells aren't projected on, so their neighbours' counts and shares take in part of that weight.", "These states are calculated without spin–orbit coupling, which would split Au 5d."], "caution": "The crystal's structure or ground state is in some doubt; see the notes after the results.", "values": {"filled_shells": {"Pd 4d": {"electrons_per_atom": 9.4, "centre_eV": -2.11, "lower_mark_eV": -4.4, "upper_mark_eV": -0.8}, "Ag 4d": {"electrons_per_atom": 9.9, "centre_eV": -4.57, "lower_mark_eV": -6.0, "upper_mark_eV": -2.8}, "Au 5d": {"electrons_per_atom": 9.8, "centre_eV": -4.27, "lower_mark_eV": -6.0, "upper_mark_eV": -2.2}}, "states_at_the_fermi_level_per_eV_per_atom": 0.38, "mean_states_per_eV_per_atom_in_ranges_from_the_fermi_level": {"−1.5 to 0 eV": 1.03, "−0.3 to 0 eV": 0.45, "0 to 0.3 eV": 0.3, "0 to 1.5 eV": 0.28}, "shares_at_the_fermi_level_percent": {"Pd 4d": 56, "Ag 4d": 5, "Au 5d": 3, "the rest": 36}, "states_at_the_fermi_level_per_eV_per_atom_of_its_element": {"Pd 4d": 0.63, "Ag 4d": 0.042, "Au 5d": 0.073}}, "structure": {"cell": {"a": 5.716, "c": 6.963}, "sites": [["Pd", "1a", 0, 0, 0], ["Pd", "3e", 0.5, 0, 0], ["Ag", "6i", 0.1668, 0.8332, 0.3296], ["Au", "2d", "1/3", "2/3", 0.674]], "relaxed_in": "r²SCAN", "starting_structure": "a calculated one from the Alexandria database"}, "ground_state": {"method": "r²SCAN", "program": "our DFT code", "energy_above_hull_meV_per_atom": 19, "magnetic_order": "none"}, "notes_on_the_results": {"notes": ["Within 1.5 eV of the Fermi level the density of states, per eV and atom and averaged over about 0.1 eV, is highest (1.75) at −1.05 eV. Within 1.5 eV of the Fermi level it is lowest (0.23) at +1.15 eV.", "The remaining notes are on the crystal's structure and ground state.", "Another structure of this formula, one from Alexandria in space group Cmmm, lies 14 meV per atom below the crystal."]}, "run_times": {"this_property": ["Our DFT code, r²SCAN single point with density of states (12 atoms, 245 k-points, 1,690-point k-mesh for the density of states): 35 s on 16 vCPUs (Intel Xeon)."]}}